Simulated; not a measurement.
{"formula": "UIrSi", "space_group": "Pnma", "property": "plasma frequency and Fermi velocity", "method": {"name": "r²SCAN", "program": "The DFT code and BoltzTraP2 26.3.1", "known_error": "In our tests on 28 metals, its plasma frequencies missed the measured ones by 13% in the median and were mostly too high, most of all in the magnets Fe and FeSn, at 1.7 and 2.6 times the measured."}, "notes": ["BoltzTraP2 interpolated the bands from 994 irreducible k-points. The sums over the Fermi surface are at 300 K, without spin–orbit coupling. The plasma frequency is Drude's, unscreened. All electrons are taken to have one mean free path λ, which isn't calculated. Correlations that make electrons heavier are left out.", "In reality an actinide's 5f bands are much changed by spin–orbit coupling and by correlation, which are left out, so these figures are only a rough guide wherever those bands reach the Fermi level.", "These are the figures of the magnetic order that is given, and can change much with that order.", "The remaining notes are on the crystal's structure and ground state.", "A partly filled 5f shell has several states in r²SCAN, and a calculation can end in one that is up to 0.1 eV per atom above the lowest, with another gap and another ranking of the magnetic orders. In our tests, r²SCAN's volumes for metals with moments on uranium ran from 4% too small to 7% too large.", "DFT can miss strong correlation in the 5f bands of uranium, so the real states at the Fermi level may be quite different.", "r²SCAN can give a metal moments that are too large, or that the real one lacks, and can choose the wrong order."], "caution": "The crystal's structure or ground state is in some doubt; see the notes after the results.", "values": {"plasma_frequency_eV": 0.96, "rms_fermi_velocity_1e5_m_per_s": 1.22, "resistivity_times_mean_free_path_1e-16_ohm_m2": 69.9, "lowest_plasma_frequency_eV": 0.74, "highest_plasma_frequency_eV": 1.14, "resistivity_times_mean_free_path_along_best_axis_1e-16_ohm_m2": 46.3, "resistivity_times_mean_free_path_along_worst_axis_1e-16_ohm_m2": 114}, "structure": {"cell": {"a": 6.976, "b": 4.261, "c": 7.402}, "sites": [["U", "4c", 0.0114, 0.25, 0.2056], ["Ir", "4c", 0.2837, 0.25, 0.911], ["Si", "4c", 0.1797, 0.25, 0.5844]], "relaxed_in": "r²SCAN", "starting_structure": "a calculated one from the Materials Project"}, "ground_state": {"method": "r²SCAN", "program": "dft", "energy_above_hull_meV_per_atom": 8, "magnetic_order": "antiferromagnetic"}, "notes_on_the_results": {"notes": ["The plasma frequency is 1.14 eV along c, 0.96 along a and 0.74 along b, with a root mean square of 0.96. On their own k-mesh, these sums have 0.44 states per eV and atom at the Fermi level.", "The resistivity times λ is 46.3 × 10⁻¹⁶ Ω m² along c, 79.9 along a and 114 along b, with a harmonic mean of 69.9.", "The remaining notes are on the crystal's structure and ground state.", "The crystal lies 8 meV per atom above another structure of this formula, one from our own calculations in space group Imm2.", "The ground state's moments on uranium are the spins alone, without the orbital moments that spin–orbit coupling brings. The real moments on uranium, and their order, may be quite different, and in many such metals they vanish."]}, "run_times": {"this_property": ["r²SCAN single point with band energies, 11 runs (24 atoms, 192 k-points, spin-polarised): from 3.1 min (bands at 183 k-points) to 8.7 min (bands at 320 k-points) on 16 vCPUs (AMD EPYC), summing to 56 min.", "BoltzTraP2, band interpolation and Boltzmann transport, 4 runs (24 atoms, 30 bands): from 6 s (53 irreducible k-points) to 13 s (994 irreducible k-points) on 4 vCPUs (AMD EPYC), summing to 33 s.", "Together these used 15 vCPU-hours."]}}